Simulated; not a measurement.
{"series": "Wet etching of Si(SiH₃)₃–Cl, with 3 further water molecules", "what_changes": "the etchant", "about": "These values are gathered from the members' own records, and the series may have further members that aren't given here. A pair of members is compared in the methods that have both. The methods disagree on it if two put it in opposite orders, each by more than any stated margin, and it's otherwise too close to tell if one is within that margin. Signs are counted likewise. A percentage is null where the mean size is within the margin. Agreement between methods doesn't show that they're right.", "quantities": [{"quantity": "the free-energy barrier at 25 °C, in kJ/mol, as the largest rise from the separate reactants, their complex or an intermediate", "methods_and_checks": ["Each cluster is a free molecule, whose name gives the bond that breaks after a dash, or as atoms 1 and 2 of its SMILES, and one step's rate isn't a film's etch rate. The functionals' values are def2-TZVPD single points by PySCF 2.15.1, in SMD water unless another continuum is named, on B3LYP-D4's structures, which a learned potential proposed, and with B3LYP-D4's vibrations. Any CCSD(T) is Psi4 1.11's DLPNO, with MP2's correction to the basis limit and ωB97M-V's solvation. The separate reactants are the cluster alone, and the etchant with its waters, each at 1 mol/L but for water, which is pure. Every method's barrier is along the path whose top is the lowest found by ωB97M-V, though it may start from a minimum beside that path, and every method's highest free energy is on that same path, which needn't be the lowest by the other methods. These calculations missed their check against measurements. ωB97M-V's barriers are 13 kJ/mol (17%) off on average for molecules in water, and order 49 of 53 clearly different pairs rightly, but its differences are about as far off as the measured ones are large. Against films' etch rates it's 27 kJ/mol (30%) off for Si, Ge and their compounds, and 44 (54%) too low for metals' oxides. It orders only 24 of 35 clear pairs of films rightly, and wrongly makes nitride faster than silica in dilute HF, and Ge slower than Si in H₂O₂.", {"for": ["OH⁻", "H₃O⁺ (hydrolysis)", "water, helped by HF", "water, helped by F⁻", "water, helped by H₃PO₄", "water, helped by NH₃", "water, helped by NH₄⁺"], "about": "Water's own path also runs in such a bath, so a barrier above water's doesn't mean that this etchant slows the step."}, {"for": ["H₃O⁺ (hydrolysis)"], "about": "H₃O⁺ has to stay beside the bond, and one of its own few waters attacks, so its barrier is probably higher than in a bath. "}], "members": [{"member": "water", "note": "Associative.", "ωB97M-V": 24.9, "PBE0-D3(BJ)": 28.2, "r²SCAN-D4": 27.2, "LC-ωPBE-D3(BJ)": 26.0, "CCSD(T)": 39.2, "ωB97M-V in C-PCM": 28.9}, {"member": "OH⁻", "note": "Direct.", "ωB97M-V": 34.1, "PBE0-D3(BJ)": 38.6, "r²SCAN-D4": 31.8, "LC-ωPBE-D3(BJ)": 39.1, "CCSD(T)": 44.1, "ωB97M-V in C-PCM": 34.3}, {"member": "H₃O⁺ (hydrolysis)", "note": "Associative.", "PBE0-D3(BJ)": 79.7, "r²SCAN-D4": 75.0, "LC-ωPBE-D3(BJ)": 81.1, "CCSD(T)": 92.9, "ωB97M-V in C-PCM": 94.3}, {"member": "HF", "note": "Associative. Its record lists a doubt.", "ωB97M-V": 26.6, "PBE0-D3(BJ)": 32.6, "r²SCAN-D4": 28.6, "LC-ωPBE-D3(BJ)": 28.1, "CCSD(T)": 39.0, "ωB97M-V in C-PCM": 34.2}, {"member": "F⁻", "note": "Associative. Its record lists a doubt.", "ωB97M-V": 29.4, "PBE0-D3(BJ)": 35.8, "r²SCAN-D4": 32.7, "LC-ωPBE-D3(BJ)": 34.6, "CCSD(T)": 37.7, "ωB97M-V in C-PCM": 34.8}, {"member": "HF₂⁻", "note": "Associative.", "ωB97M-V": 27.9, "PBE0-D3(BJ)": 38.7, "r²SCAN-D4": 32.5, "LC-ωPBE-D3(BJ)": 39.2, "CCSD(T)": 37.5, "ωB97M-V in C-PCM": 28.4}, {"member": "water, helped by HF", "note": "Associative. Its record lists a doubt.", "ωB97M-V": 34.6, "PBE0-D3(BJ)": 41.1, "r²SCAN-D4": 39.5, "LC-ωPBE-D3(BJ)": 38.1, "CCSD(T)": 47.9, "ωB97M-V in C-PCM": 40.1}, {"member": "water, helped by F⁻", "note": "Direct. Its record lists a doubt.", "ωB97M-V": 53.6, "PBE0-D3(BJ)": 58.7, "r²SCAN-D4": 53.3, "LC-ωPBE-D3(BJ)": 59.6, "ωB97M-V in C-PCM": 48.6}, {"member": "H₃PO₄", "note": "Associative. Its record lists a doubt.", "ωB97M-V": 52.3, "PBE0-D3(BJ)": 49.1, "r²SCAN-D4": 48.6, "LC-ωPBE-D3(BJ)": 53.0, "ωB97M-V in C-PCM": 52.2}, {"member": "water, helped by H₃PO₄", "note": "Associative.", "ωB97M-V": 35.8, "PBE0-D3(BJ)": 44.5, "r²SCAN-D4": 44.7, "LC-ωPBE-D3(BJ)": 39.8, "ωB97M-V in C-PCM": 41.6}, {"member": "NH₃", "note": "Associative. Its record lists a doubt.", "ωB97M-V": 39.3, "PBE0-D3(BJ)": 44.3, "r²SCAN-D4": 45.1, "LC-ωPBE-D3(BJ)": 40.3, "CCSD(T)": 48.8, "ωB97M-V in C-PCM": 44.2}, {"member": "water, helped by NH₃", "note": "Associative. Its record lists a doubt.", "ωB97M-V": 29.4, "PBE0-D3(BJ)": 32.1, "r²SCAN-D4": 31.1, "LC-ωPBE-D3(BJ)": 30.4, "ωB97M-V in C-PCM": 34.0}, {"member": "water, helped by NH₄⁺", "note": "Direct.", "ωB97M-V": 54.6, "PBE0-D3(BJ)": 51.2, "r²SCAN-D4": 46.2, "LC-ωPBE-D3(BJ)": 55.8, "ωB97M-V in C-PCM": 60.4}, {"member": "HO₂⁻, keeping its O–O bond", "note": "Associative. Its record lists a doubt.", "ωB97M-V": 29.1, "PBE0-D3(BJ)": 37.0, "r²SCAN-D4": 29.8, "LC-ωPBE-D3(BJ)": 34.7, "ωB97M-V in C-PCM": 33.4}]}, {"quantity": "the path's highest free energy above the separate reactants at 25 °C, in kJ/mol", "methods_and_checks": ["Each cluster is a free molecule, whose name gives the bond that breaks after a dash, or as atoms 1 and 2 of its SMILES, and one step's rate isn't a film's etch rate. The functionals' values are def2-TZVPD single points by PySCF 2.15.1, in SMD water unless another continuum is named, on B3LYP-D4's structures, which a learned potential proposed, and with B3LYP-D4's vibrations. Any CCSD(T) is Psi4 1.11's DLPNO, with MP2's correction to the basis limit and ωB97M-V's solvation. The separate reactants are the cluster alone, and the etchant with its waters, each at 1 mol/L but for water, which is pure. Every method's barrier is along the path whose top is the lowest found by ωB97M-V, though it may start from a minimum beside that path, and every method's highest free energy is on that same path, which needn't be the lowest by the other methods. These calculations missed their check against measurements. ωB97M-V's barriers are 13 kJ/mol (17%) off on average for molecules in water, and order 49 of 53 clearly different pairs rightly, but its differences are about as far off as the measured ones are large. Against films' etch rates it's 27 kJ/mol (30%) off for Si, Ge and their compounds, and 44 (54%) too low for metals' oxides. It orders only 24 of 35 clear pairs of films rightly, and wrongly makes nitride faster than silica in dilute HF, and Ge slower than Si in H₂O₂.", {"for": ["OH⁻", "H₃O⁺ (hydrolysis)", "water, helped by HF", "water, helped by F⁻", "water, helped by H₃PO₄", "water, helped by NH₃", "water, helped by NH₄⁺"], "about": "Water's own path also runs in such a bath, so a barrier above water's doesn't mean that this etchant slows the step."}, {"for": ["H₃O⁺ (hydrolysis)"], "about": "H₃O⁺ has to stay beside the bond, and one of its own few waters attacks, so its barrier is probably higher than in a bath. "}], "members": [{"member": "water", "ωB97M-V": 24.9, "PBE0-D3(BJ)": 28.2, "r²SCAN-D4": 27.2, "LC-ωPBE-D3(BJ)": 26.0, "CCSD(T)": 39.2, "ωB97M-V in C-PCM": 28.9}, {"member": "OH⁻", "ωB97M-V": 34.1, "PBE0-D3(BJ)": 38.6, "r²SCAN-D4": 31.8, "LC-ωPBE-D3(BJ)": 39.1, "CCSD(T)": 44.1, "ωB97M-V in C-PCM": 34.3}, {"member": "H₃O⁺ (hydrolysis)", "PBE0-D3(BJ)": 79.7, "r²SCAN-D4": 75.0, "LC-ωPBE-D3(BJ)": 81.1, "CCSD(T)": 92.9, "ωB97M-V in C-PCM": 94.3}, {"member": "HF", "ωB97M-V": 26.6, "PBE0-D3(BJ)": 32.6, "r²SCAN-D4": 28.6, "LC-ωPBE-D3(BJ)": 28.1, "CCSD(T)": 39.0, "ωB97M-V in C-PCM": 34.2}, {"member": "F⁻", "ωB97M-V": 29.4, "PBE0-D3(BJ)": 35.8, "r²SCAN-D4": 32.7, "LC-ωPBE-D3(BJ)": 34.6, "CCSD(T)": 37.7, "ωB97M-V in C-PCM": 34.8}, {"member": "HF₂⁻", "ωB97M-V": 27.9, "PBE0-D3(BJ)": 38.7, "r²SCAN-D4": 32.5, "LC-ωPBE-D3(BJ)": 39.2, "CCSD(T)": 37.5, "ωB97M-V in C-PCM": 28.4}, {"member": "water, helped by HF", "ωB97M-V": 34.6, "PBE0-D3(BJ)": 41.1, "r²SCAN-D4": 39.5, "LC-ωPBE-D3(BJ)": 38.1, "CCSD(T)": 47.9, "ωB97M-V in C-PCM": 40.1}, {"member": "water, helped by F⁻", "ωB97M-V": 53.6, "PBE0-D3(BJ)": 58.7, "r²SCAN-D4": 53.3, "LC-ωPBE-D3(BJ)": 59.6, "ωB97M-V in C-PCM": 48.6}, {"member": "H₃PO₄", "ωB97M-V": 52.3, "PBE0-D3(BJ)": 49.1, "r²SCAN-D4": 48.6, "LC-ωPBE-D3(BJ)": 53.0, "ωB97M-V in C-PCM": 52.2}, {"member": "water, helped by H₃PO₄", "ωB97M-V": 35.8, "PBE0-D3(BJ)": 44.5, "r²SCAN-D4": 44.7, "LC-ωPBE-D3(BJ)": 39.8, "ωB97M-V in C-PCM": 41.6}, {"member": "NH₃", "ωB97M-V": 39.3, "PBE0-D3(BJ)": 44.3, "r²SCAN-D4": 45.1, "LC-ωPBE-D3(BJ)": 40.3, "CCSD(T)": 48.8, "ωB97M-V in C-PCM": 44.2}, {"member": "water, helped by NH₃", "ωB97M-V": 29.4, "PBE0-D3(BJ)": 32.1, "r²SCAN-D4": 31.1, "LC-ωPBE-D3(BJ)": 30.4, "ωB97M-V in C-PCM": 34.0}, {"member": "water, helped by NH₄⁺", "ωB97M-V": 54.6, "PBE0-D3(BJ)": 51.2, "r²SCAN-D4": 46.2, "LC-ωPBE-D3(BJ)": 55.8, "ωB97M-V in C-PCM": 60.4}, {"member": "HO₂⁻, keeping its O–O bond", "ωB97M-V": 29.1, "PBE0-D3(BJ)": 37.0, "r²SCAN-D4": 29.8, "LC-ωPBE-D3(BJ)": 34.7, "ωB97M-V in C-PCM": 33.4}]}, {"quantity": "the free energy of the whole reaction with the neutral reagent, between separate molecules with no explicit water at 25 °C, in kJ/mol", "methods_and_checks": ["Each cluster is a free molecule, whose name gives the bond that breaks after a dash, or as atoms 1 and 2 of its SMILES, and one step's rate isn't a film's etch rate. The functionals' values are def2-TZVPD single points by PySCF 2.15.1, in SMD water unless another continuum is named, on B3LYP-D4's structures, which a learned potential proposed, and with B3LYP-D4's vibrations. Any CCSD(T) is Psi4 1.11's DLPNO, with MP2's correction to the basis limit and ωB97M-V's solvation. The separate reactants are the cluster alone, and the etchant with its waters, each at 1 mol/L but for water, which is pure.", "Against eight measured equilibria, ωB97M-V's net reactions are 28 kJ/mol (109%) too favourable for the four in which HF replaces a borate's OH, and 6 (47%) off on average for the rest.", {"for": ["HF"], "about": "Against the NBS tables (Wagman et al., J. Phys. Chem. Ref. Data 11, Suppl. 2, 1982), ωB97M-V in SMD hydrates a lone HF 14 kJ/mol (43%) too weakly, and a water 4 kJ/mol (16%) too strongly, which by itself makes the side with HF too high."}], "members": [{"member": "water", "ωB97M-V": 22.1, "PBE0-D3(BJ)": 27.0, "r²SCAN-D4": 20.6, "LC-ωPBE-D3(BJ)": 23.1, "CCSD(T)": 24.1, "ωB97M-V in C-PCM": 15.8}, {"member": "HF", "ωB97M-V": -9.4, "PBE0-D3(BJ)": -1.6, "r²SCAN-D4": -11.5, "LC-ωPBE-D3(BJ)": -6.6, "CCSD(T)": -6.7, "ωB97M-V in C-PCM": -12.8}, {"member": "H₃PO₄", "ωB97M-V": 22.1, "PBE0-D3(BJ)": 27.5, "r²SCAN-D4": 24.6, "LC-ωPBE-D3(BJ)": 19.0, "CCSD(T)": 22.7, "ωB97M-V in C-PCM": 18.0}, {"member": "NH₃", "ωB97M-V": 57.0, "PBE0-D3(BJ)": 58.5, "r²SCAN-D4": 57.2, "LC-ωPBE-D3(BJ)": 54.4, "CCSD(T)": 57.9, "ωB97M-V in C-PCM": 55.8}], "agreement": {"margin": 4.0, "all methods": {"on_each_member's_sign": {"agree": 3, "disagree": 0, "too_close_to_tell": 1}, "on_each_pair's_order": {"agree": 5, "disagree": 0, "too_close_to_tell": 1}}, "PBE0-D3(BJ) against ωB97M-V": {"on_each_member's_sign": {"agree": 3, "disagree": 0, "too_close_to_tell": 1}, "on_each_pair's_order": {"agree": 5, "disagree": 0, "too_close_to_tell": 1}, "mean_difference": 4.9, "mean_absolute_difference_as_percent_of_the_mean_size": 17.7, "mean_absolute_difference_in_changes_between_members_as_percent_of_their_mean_size": 9.7}, "r²SCAN-D4 against ωB97M-V": {"on_each_member's_sign": {"agree": 4, "disagree": 0}, "on_each_pair's_order": {"agree": 5, "disagree": 0, "too_close_to_tell": 1}, "mean_difference": -0.225, "mean_absolute_difference_as_percent_of_the_mean_size": 5.7, "mean_absolute_difference_in_changes_between_members_as_percent_of_their_mean_size": 7.8}, "LC-ωPBE-D3(BJ) against ωB97M-V": {"on_each_member's_sign": {"agree": 4, "disagree": 0}, "on_each_pair's_order": {"agree": 5, "disagree": 0, "too_close_to_tell": 1}, "mean_difference": -0.475, "mean_absolute_difference_as_percent_of_the_mean_size": 8.6, "mean_absolute_difference_in_changes_between_members_as_percent_of_their_mean_size": 10.7}, "CCSD(T) against ωB97M-V": {"on_each_member's_sign": {"agree": 4, "disagree": 0}, "on_each_pair's_order": {"agree": 5, "disagree": 0, "too_close_to_tell": 1}, "mean_difference": 1.55, "mean_absolute_difference_as_percent_of_the_mean_size": 5.6, "mean_absolute_difference_in_changes_between_members_as_percent_of_their_mean_size": 3.7}, "ωB97M-V in C-PCM against ωB97M-V": {"on_each_member's_sign": {"agree": 4, "disagree": 0}, "on_each_pair's_order": {"agree": 5, "disagree": 0, "too_close_to_tell": 1}, "mean_difference": -3.75, "mean_absolute_difference_as_percent_of_the_mean_size": 13.6, "mean_absolute_difference_in_changes_between_members_as_percent_of_their_mean_size": 8.0}}}]}